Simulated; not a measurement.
{"formula": "SnO2", "space_group": "P4_2/mnm", "property": "the optical frequencies, with the atoms that move in each", "method": {"name": "lattice dynamics at Γ, starting from the crystal as relaxed in PBE", "program": "our DFT code", "run_in": "PBE", "as_run": ["Our DFT code calculated the vibrations at Γ by perturbation theory in PBE, for the relaxed crystal."], "in_general": "The harmonic frequencies at the zone centre of the primitive cell are calculated in the ground state's own method and magnetic order, for a metal or an insulator. They leave out the longitudinal shift, anharmonicity and the rest of the zone, so they can't show that a crystal is stable. Against 15 or more crystals' measurements, r²SCAN's and HSE06's highest frequency was typically 2 or 3% off, more if soft. Our DFT code gives the force constants, or VASP the forces on displaced atoms, from which our own scripts take them. The scripts impose the crystal's symmetry and the acoustic sum rule, and find the modes."}, "notes": ["Our DFT code calculated the vibrations at Γ by perturbation theory in PBE, for the relaxed crystal."], "values": {"lowest_optical_vibration_at_Γ_in_cm⁻¹": 110, "highest_vibration_at_Γ_without_the_longitudinal_shift_in_cm⁻¹": 706}, "structure": {"cell": {"a": 4.828, "c": 3.238}, "sites": [["Sn", "2a", 0, 0, 0], ["O", "4f", 0.3066, 0.3066, 0]], "relaxed_in": "PBE", "starting_structure": "a measured one from the Crystallography Open Database"}, "notes_on_the_results": {"notes": ["Optical vibrations at Γ in cm⁻¹, each with the element that has the largest share of its kinetic energy: 110 (100% O), 141 (92% Sn), 220 (×2, 80% O), 260 (×2, 93% Sn), 340 (100% O), 430 (79% O), 438 (×2, 100% O), 527 (92% O), 548 (×2, 92% O), 584 (100% O), 706 (100% O). In a polar crystal these are the transverse frequencies.", "Each element's frequency in cm⁻¹, if one of its atoms moved in every primitive cell, all in step, with the other atoms held, as a root mean square over sites and directions: Sn 213 and O 447. That leaves out the forces between an atom and its own copies, the nearest 3.2 Å away, so an atom that moved alone could be far faster. The root mean square of all the frequencies at Γ, with the three acoustic ones as zero, is 385 cm⁻¹."]}, "run_times": {"this_calculation": ["Our DFT code, PBE DFPT Γ-point phonons with their ground state (6 atoms, 504 k-points): 18 s on 16 vCPUs (Intel Xeon)."]}}